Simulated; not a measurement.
{"series": "H replaced by Br, on Si₀.₅Ge₀.₅(100)-(2×1), with one H on each dimer atom", "what_changes": "the coverage", "about": "These values are gathered from the members' own records, and the series may have further members that aren't given here. A pair of members is compared in the methods that have both. The methods disagree on it if two put it in opposite orders, each by more than any stated margin, and it's otherwise too close to tell if one is within that margin. Signs are counted likewise. A percentage is null where the mean size is within the margin. Agreement between methods doesn't show that they're right.", "quantities": [{"quantity": "the mean energy of H(surface) + HBr(g) → Br(surface) + H₂(g), in eV", "methods_and_checks": ["r²SCAN+rVV10, on the lowest structures that a search on learned potentials and DFT's relaxations found. A mean or a change counts from the starting surface. RPBE, rev-vdW-DF2 and HSE06 are single points on the r²SCAN+rVV10 structures and lattice, and of those only rev-vdW-DF2 has dispersion. The cell keeps the untreated lattice, so a modified layer can be strained. Energies have no zero-point, thermal or spin–orbit terms, and none is a barrier. Against measurements, r²SCAN+rVV10 overbound atoms on metals by a mean 12% of their bonds (28% for halogens), where RPBE erred by 5%, and its shifts of levels were off by 38%. Both missed our marks. No binding energy was checked on a semiconductor."], "members": [{"member": "0.8 per nm², or 1/8 for each (1×1) cell of the unreconstructed face", "note": "The added atoms lie on the surface, and break none of its back bonds.", "r²SCAN+rVV10": -0.93, "RPBE": -0.69, "rev-vdW-DF2": -0.92, "HSE06": -0.72}, {"member": "1.6 per nm², or 1/4 for each (1×1) cell of the unreconstructed face", "note": "The added atoms lie on the surface, and break none of its back bonds.", "r²SCAN+rVV10": -0.93, "RPBE": -0.7, "rev-vdW-DF2": -0.92, "HSE06": -0.72}, {"member": "3.3 per nm², or 1/2 for each (1×1) cell of the unreconstructed face", "note": "The added atoms lie on the surface, and break none of its back bonds.", "r²SCAN+rVV10": -0.93, "RPBE": -0.7, "rev-vdW-DF2": -0.92, "HSE06": -0.71}, {"member": "4.9 per nm², or 3/4 for each (1×1) cell of the unreconstructed face", "note": "The added atoms lie on the surface, and break none of its back bonds.", "r²SCAN+rVV10": -0.87, "RPBE": -0.62, "rev-vdW-DF2": -0.87, "HSE06": -0.65}, {"member": "6.5 per nm², or 1 for each (1×1) cell of the unreconstructed face", "note": "The added atoms lie on the surface, and break none of its back bonds.", "r²SCAN+rVV10": -0.83, "RPBE": -0.56, "rev-vdW-DF2": -0.83, "HSE06": -0.59}], "agreement": {"margin": 0.03, "all methods": {"on_each_member's_sign": {"agree": 5, "disagree": 0}, "on_each_pair's_order": {"agree": 7, "disagree": 0, "too_close_to_tell": 3}}, "RPBE against r²SCAN+rVV10": {"on_each_member's_sign": {"agree": 5, "disagree": 0}, "on_each_pair's_order": {"agree": 7, "disagree": 0, "too_close_to_tell": 3}, "mean_difference": 0.244, "mean_absolute_difference_as_percent_of_the_mean_size": 27.2, "mean_absolute_difference_in_changes_between_members_as_percent_of_their_mean_size": 38.5}, "rev-vdW-DF2 against r²SCAN+rVV10": {"on_each_member's_sign": {"agree": 5, "disagree": 0}, "on_each_pair's_order": {"agree": 7, "disagree": 0, "too_close_to_tell": 3}, "mean_difference": 0.006, "mean_absolute_difference_as_percent_of_the_mean_size": 0.7, "mean_absolute_difference_in_changes_between_members_as_percent_of_their_mean_size": 11.5}, "HSE06 against r²SCAN+rVV10": {"on_each_member's_sign": {"agree": 5, "disagree": 0}, "on_each_pair's_order": {"agree": 7, "disagree": 0, "too_close_to_tell": 3}, "mean_difference": 0.22, "mean_absolute_difference_as_percent_of_the_mean_size": 24.5, "mean_absolute_difference_in_changes_between_members_as_percent_of_their_mean_size": 26.9}}}, {"quantity": "the rise of the vacuum level over the slab's inside, in eV", "methods_and_checks": ["r²SCAN+rVV10, on the lowest structures that a search on learned potentials and DFT's relaxations found. A mean or a change counts from the starting surface. RPBE, rev-vdW-DF2 and HSE06 are single points on the r²SCAN+rVV10 structures and lattice, and of those only rev-vdW-DF2 has dispersion. The cell keeps the untreated lattice, so a modified layer can be strained. Energies have no zero-point, thermal or spin–orbit terms, and none is a barrier. Against measurements, r²SCAN+rVV10 overbound atoms on metals by a mean 12% of their bonds (28% for halogens), where RPBE erred by 5%, and its shifts of levels were off by 38%. Both missed our marks. No binding energy was checked on a semiconductor."], "members": [{"member": "0.8 per nm², or 1/8 for each (1×1) cell of the unreconstructed face", "r²SCAN+rVV10": 0.19, "RPBE": 0.17, "rev-vdW-DF2": 0.17, "HSE06": 0.2}, {"member": "1.6 per nm², or 1/4 for each (1×1) cell of the unreconstructed face", "r²SCAN+rVV10": 0.36, "RPBE": 0.33, "rev-vdW-DF2": 0.33, "HSE06": 0.38}, {"member": "3.3 per nm², or 1/2 for each (1×1) cell of the unreconstructed face", "r²SCAN+rVV10": 0.59, "RPBE": 0.55, "rev-vdW-DF2": 0.55, "HSE06": 0.64}, {"member": "4.9 per nm², or 3/4 for each (1×1) cell of the unreconstructed face", "r²SCAN+rVV10": 0.87, "RPBE": 0.79, "rev-vdW-DF2": 0.8, "HSE06": 0.93}, {"member": "6.5 per nm², or 1 for each (1×1) cell of the unreconstructed face", "r²SCAN+rVV10": 1.07, "RPBE": 0.96, "rev-vdW-DF2": 0.97, "HSE06": 1.13}], "agreement": {"margin": 0.03, "all methods": {"on_each_member's_sign": {"agree": 5, "disagree": 0}, "on_each_pair's_order": {"agree": 10, "disagree": 0}}, "RPBE against r²SCAN+rVV10": {"on_each_member's_sign": {"agree": 5, "disagree": 0}, "on_each_pair's_order": {"agree": 10, "disagree": 0}, "mean_difference": -0.056, "mean_absolute_difference_as_percent_of_the_mean_size": 9.1, "mean_absolute_difference_in_changes_between_members_as_percent_of_their_mean_size": 10.1}, "rev-vdW-DF2 against r²SCAN+rVV10": {"on_each_member's_sign": {"agree": 5, "disagree": 0}, "on_each_pair's_order": {"agree": 10, "disagree": 0}, "mean_difference": -0.052, "mean_absolute_difference_as_percent_of_the_mean_size": 8.4, "mean_absolute_difference_in_changes_between_members_as_percent_of_their_mean_size": 8.8}, "HSE06 against r²SCAN+rVV10": {"on_each_member's_sign": {"agree": 5, "disagree": 0}, "on_each_pair's_order": {"agree": 10, "disagree": 0}, "mean_difference": 0.04, "mean_absolute_difference_as_percent_of_the_mean_size": 6.5, "mean_absolute_difference_in_changes_between_members_as_percent_of_their_mean_size": 6.2}}}, {"quantity": "the energy to take off SiBr(g), in eV", "methods_and_checks": ["r²SCAN+rVV10. Each value is one local removal from the lowest structure that a search found, with ligands from within 5 Å. What stays behind was only relaxed, so a value is an upper bound, and can jump by several eV between members with the atom that was within reach and how well its hole heals. All the methods share those structures, so their agreement doesn't make such a jump a trend in etching. None has been checked against a measurement. RPBE, rev-vdW-DF2 and HSE06 are single points on the r²SCAN+rVV10 structures and lattice, and of those only rev-vdW-DF2 has dispersion. The cell keeps the untreated lattice, so a modified layer can be strained. Energies have no zero-point, thermal or spin–orbit terms, and none is a barrier."], "members": [{"member": "0.8 per nm², or 1/8 for each (1×1) cell of the unreconstructed face", "note": "Bonds cut: 2 Si–Si and 1 Ge–Si. It had 1 of its 1 ligand already. With the rest in its lowest known form it would be 5.60 eV in r²SCAN+rVV10.", "r²SCAN+rVV10": 6.22, "RPBE": 5.04, "rev-vdW-DF2": 5.66, "HSE06": 6.02}, {"member": "1.6 per nm², or 1/4 for each (1×1) cell of the unreconstructed face", "note": "Bonds cut: 2 Ge–Si and 1 Si–Si. It had 1 of its 1 ligand already.", "r²SCAN+rVV10": 6.12, "RPBE": 4.93, "rev-vdW-DF2": 5.54, "HSE06": 5.92}, {"member": "3.3 per nm², or 1/2 for each (1×1) cell of the unreconstructed face", "note": "Bonds cut: 3 Ge–Si. It had 1 of its 1 ligand already.", "r²SCAN+rVV10": 5.8, "RPBE": 4.49, "rev-vdW-DF2": 5.17, "HSE06": 5.52}, {"member": "4.9 per nm², or 3/4 for each (1×1) cell of the unreconstructed face", "note": "Bonds cut: 3 Ge–Si. It had 1 of its 1 ligand already.", "r²SCAN+rVV10": 5.7, "RPBE": 4.28, "rev-vdW-DF2": 5.05, "HSE06": 5.38}, {"member": "6.5 per nm², or 1 for each (1×1) cell of the unreconstructed face", "note": "Bonds cut: 3 Ge–Si. It had 1 of its 1 ligand already. With the rest in its lowest known form it would be 5.05 eV in r²SCAN+rVV10.", "r²SCAN+rVV10": 5.53, "RPBE": 3.99, "rev-vdW-DF2": 4.81, "HSE06": 5.19}], "agreement": {"margin": 0.03, "all methods": {"on_each_member's_sign": {"agree": 5, "disagree": 0}, "on_each_pair's_order": {"agree": 10, "disagree": 0}}, "RPBE against r²SCAN+rVV10": {"on_each_member's_sign": {"agree": 5, "disagree": 0}, "on_each_pair's_order": {"agree": 10, "disagree": 0}, "mean_difference": -1.33, "mean_absolute_difference_as_percent_of_the_mean_size": 22.6, "mean_absolute_difference_in_changes_between_members_as_percent_of_their_mean_size": 52.8}, "rev-vdW-DF2 against r²SCAN+rVV10": {"on_each_member's_sign": {"agree": 5, "disagree": 0}, "on_each_pair's_order": {"agree": 10, "disagree": 0}, "mean_difference": -0.628, "mean_absolute_difference_as_percent_of_the_mean_size": 10.7, "mean_absolute_difference_in_changes_between_members_as_percent_of_their_mean_size": 21.7}, "HSE06 against r²SCAN+rVV10": {"on_each_member's_sign": {"agree": 5, "disagree": 0}, "on_each_pair's_order": {"agree": 10, "disagree": 0}, "mean_difference": -0.268, "mean_absolute_difference_as_percent_of_the_mean_size": 4.6, "mean_absolute_difference_in_changes_between_members_as_percent_of_their_mean_size": 22.2}}}, {"quantity": "the energy to take off GeBr₄(g), in eV", "methods_and_checks": ["r²SCAN+rVV10. Each value is one local removal from the lowest structure that a search found, with ligands from within 5 Å. What stays behind was only relaxed, so a value is an upper bound, and can jump by several eV between members with the atom that was within reach and how well its hole heals. All the methods share those structures, so their agreement doesn't make such a jump a trend in etching. None has been checked against a measurement. RPBE, rev-vdW-DF2 and HSE06 are single points on the r²SCAN+rVV10 structures and lattice, and of those only rev-vdW-DF2 has dispersion. The cell keeps the untreated lattice, so a modified layer can be strained. Energies have no zero-point, thermal or spin–orbit terms, and none is a barrier."], "members": [{"member": "3.3 per nm², or 1/2 for each (1×1) cell of the unreconstructed face", "note": "Bonds cut: 2 Ge–Si, 1 Ge–Ge, 1 Ge–H and 4 Si–Br. It had none of its 4 ligands, and took 4 from other atoms. With the rest in its lowest known form it would be 6.15 eV in r²SCAN+rVV10.", "r²SCAN+rVV10": 7.61, "RPBE": 5.96, "rev-vdW-DF2": 7.02, "HSE06": 7.16}, {"member": "4.9 per nm², or 3/4 for each (1×1) cell of the unreconstructed face", "note": "Bonds cut: 2 Ge–Ge, 1 Ge–Si and 3 Si–Br. It had 1 of its 4 ligands, and took 3 from other atoms.", "r²SCAN+rVV10": 7.09, "RPBE": 5.09, "rev-vdW-DF2": 6.25, "HSE06": 6.36}, {"member": "6.5 per nm², or 1 for each (1×1) cell of the unreconstructed face", "note": "Bonds cut: 2 Ge–Ge, 1 Ge–Si and 3 Si–Br. It had 1 of its 4 ligands, and took 3 from other atoms. With the rest in its lowest known form it would be 5.58 eV in r²SCAN+rVV10.", "r²SCAN+rVV10": 6.9, "RPBE": 4.57, "rev-vdW-DF2": 6.01, "HSE06": 6.04}], "agreement": {"margin": 0.03, "all methods": {"on_each_member's_sign": {"agree": 3, "disagree": 0}, "on_each_pair's_order": {"agree": 3, "disagree": 0}}, "RPBE against r²SCAN+rVV10": {"on_each_member's_sign": {"agree": 3, "disagree": 0}, "on_each_pair's_order": {"agree": 3, "disagree": 0}, "mean_difference": -1.99, "mean_absolute_difference_as_percent_of_the_mean_size": 27.7, "mean_absolute_difference_in_changes_between_members_as_percent_of_their_mean_size": 95.8}, "rev-vdW-DF2 against r²SCAN+rVV10": {"on_each_member's_sign": {"agree": 3, "disagree": 0}, "on_each_pair's_order": {"agree": 3, "disagree": 0}, "mean_difference": -0.773, "mean_absolute_difference_as_percent_of_the_mean_size": 10.7, "mean_absolute_difference_in_changes_between_members_as_percent_of_their_mean_size": 42.3}, "HSE06 against r²SCAN+rVV10": {"on_each_member's_sign": {"agree": 3, "disagree": 0}, "on_each_pair's_order": {"agree": 3, "disagree": 0}, "mean_difference": -0.68, "mean_absolute_difference_as_percent_of_the_mean_size": 9.4, "mean_absolute_difference_in_changes_between_members_as_percent_of_their_mean_size": 57.7}}}, {"quantity": "the energy to take off GeBr(g), in eV", "methods_and_checks": ["r²SCAN+rVV10. Each value is one local removal from the lowest structure that a search found, with ligands from within 5 Å. What stays behind was only relaxed, so a value is an upper bound, and can jump by several eV between members with the atom that was within reach and how well its hole heals. All the methods share those structures, so their agreement doesn't make such a jump a trend in etching. None has been checked against a measurement. RPBE, rev-vdW-DF2 and HSE06 are single points on the r²SCAN+rVV10 structures and lattice, and of those only rev-vdW-DF2 has dispersion. The cell keeps the untreated lattice, so a modified layer can be strained. Energies have no zero-point, thermal or spin–orbit terms, and none is a barrier."], "members": [{"member": "4.9 per nm², or 3/4 for each (1×1) cell of the unreconstructed face", "note": "Bonds cut: 2 Ge–Ge and 1 Ge–Si. It had 1 of its 1 ligand already.", "r²SCAN+rVV10": 5.11, "RPBE": 3.68, "rev-vdW-DF2": 4.47, "HSE06": 4.8}, {"member": "6.5 per nm², or 1 for each (1×1) cell of the unreconstructed face", "note": "Bonds cut: 2 Ge–Ge and 1 Ge–Si. It had 1 of its 1 ligand already. With the rest in its lowest known form it would be 4.72 eV in r²SCAN+rVV10.", "r²SCAN+rVV10": 5.1, "RPBE": 3.58, "rev-vdW-DF2": 4.43, "HSE06": 4.78}], "agreement": {"margin": 0.03, "all methods": {"on_each_member's_sign": {"agree": 2, "disagree": 0}, "on_each_pair's_order": {"agree": 0, "disagree": 0, "too_close_to_tell": 1}}, "RPBE against r²SCAN+rVV10": {"on_each_member's_sign": {"agree": 2, "disagree": 0}, "on_each_pair's_order": {"agree": 0, "disagree": 0, "too_close_to_tell": 1}, "mean_difference": -1.47, "mean_absolute_difference_as_percent_of_the_mean_size": 28.9, "mean_absolute_difference_in_changes_between_members_as_percent_of_their_mean_size": null}, "rev-vdW-DF2 against r²SCAN+rVV10": {"on_each_member's_sign": {"agree": 2, "disagree": 0}, "on_each_pair's_order": {"agree": 0, "disagree": 0, "too_close_to_tell": 1}, "mean_difference": -0.655, "mean_absolute_difference_as_percent_of_the_mean_size": 12.8, "mean_absolute_difference_in_changes_between_members_as_percent_of_their_mean_size": null}, "HSE06 against r²SCAN+rVV10": {"on_each_member's_sign": {"agree": 2, "disagree": 0}, "on_each_pair's_order": {"agree": 0, "disagree": 0, "too_close_to_tell": 1}, "mean_difference": -0.315, "mean_absolute_difference_as_percent_of_the_mean_size": 6.2, "mean_absolute_difference_in_changes_between_members_as_percent_of_their_mean_size": null}}}]}